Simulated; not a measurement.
{"formula": "B4C", "space_group": "R-3m", "property": "sound speeds, the Debye temperature, and rough estimates of the thermal conductivity", "method": {"name": "Christoffel's equation for sound, starting from the crystal as relaxed in revPBE", "program": "dft", "run_in": "revPBE", "by_quantity": ["Debye temperature, longitudinal speed of sound, transverse speed of sound: revPBE, from the elastic constants"], "in_general": "The elastic constants, from strained cells in the ground state's own method, give the speeds and the Debye temperature. Cahill's model gives the conductivity of a glass, and Slack's formula a rough one for the crystal, with no scattering calculated and the anharmonicity guessed from Poisson's ratio. In our test on 51 measured crystals, with r²SCAN's elastic constants, Slack's was typically off by a factor of 2.6, either way. The ground state's own program gives the stresses. Our own scripts fit the elastic constants to them, and apply the published formulas.", "caveats": ["This is the ideal B₁₂(CCC) structure that was first published. Real boron carbide has mostly B₁₁C icosahedra and C–B–C chains, and a model of that is calculated apart."]}, "values": {"longitudinal_sound_speed_of_a_polycrystal_in_km/s": 13.63, "shear_sound_speed_of_a_polycrystal_in_km/s": 8.46, "Debye_mean_of_the_sound_speeds_in_km/s": 9.29, "highest_sound_speed_in_any_direction_in_km/s": 14.5, "lowest_sound_speed_in_any_direction_in_km/s": 7.53, "acoustic_impedance_of_a_polycrystal_in_MRayl": 33.2, "Debye_temperature_from_the_elastic_constants_in_K": 1412, "least_lattice_thermal_conductivity_at_300_K_by_Cahill's_model_in_W/(m_K)": 1.87, "lattice_thermal_conductivity_at_300_K_by_Slack's_formula_in_W/(m_K)": 72.8}, "structure": {"cell": {"a": 5.668, "c": 12.166}, "sites": [["B", "18h", 0.108, 0.892, 0.3861], ["B", "18h", 0.1659, 0.8341, 0.1405], ["C", "3a", 0, 0, 0], ["C", "6c", 0, 0, 0.1099]], "relaxed_in": "revPBE", "starting_structure": "a calculated one from the Materials Project"}, "notes_on_the_results": {"notes": ["Sound, from the elastic constants by the DFT code's revPBE: in a polycrystal 13.63 km/s lengthwise and 8.46 in shear, from a bulk modulus of 220 GPa, a shear modulus of 175 GPa and a density of 2.44 g/cm³. Its acoustic impedance is 33.2 MRayl.", "The three waves' speeds in km/s are 14.14, 8.94 and 7.53 along a; 14.50, 7.67 and 7.67 along c. Over all directions they range from 7.53 to 14.50.", "Debye temperature: 1412 K, from a mean speed of 9.29 km/s, which is over the single crystal's directions and weights the slowest waves most.", "Cahill's model gives 1.87 W/(m K) at 300 K for the conductivity that its lattice would have as a glass, which is roughly the least that it could have.", "Slack's formula gives 73 W/(m K) at 300 K, for 15 atoms in the primitive cell and a Grüneisen parameter of 1.23, which is only guessed from Poisson's ratio, 0.19. No scattering of phonons was calculated."]}, "run_times": {"this_calculation": ["revPBE relaxation in a fixed cell for the elastic constants, 4 runs (15 atoms, 175 k-points, 5 steps): 10 to 25 s each on 16 vCPUs (Intel Xeon), summing to 60 s.", "revPBE relaxation in a fixed cell for the elastic constants (15 atoms, 175 k-points, 1 step): 5 s on 4 vCPUs (Intel Xeon).", "Together these used 16 vCPU-minutes."]}}